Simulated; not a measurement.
{"formula": "Y5Rh2Pd", "space_group": "I4/mcm", "property": "plasma frequency and Fermi velocity", "method": {"name": "r²SCAN", "program": "The DFT code and BoltzTraP2 26.3.1", "known_error": "In our tests on 28 metals, its plasma frequencies missed the measured ones by 13% in the median and were mostly too high, most of all in the magnets Fe and FeSn, at 1.7 and 2.6 times the measured."}, "notes": ["BoltzTraP2 interpolated the bands from 2555 irreducible k-points. The sums over the Fermi surface are at 300 K, without spin–orbit coupling. The plasma frequency is Drude's, unscreened. All electrons are taken to have one mean free path λ, which isn't calculated. Correlations that make electrons heavier are left out.", "These are the figures of the magnetic order that is given, and can change much with that order."], "caution": "The crystal's structure or ground state is in some doubt; see the notes after the results.", "structure": {"cell": {"a": 7.503, "c": 13.691}, "sites": [["Y", "4c", 0, 0, 0], ["Y", "16l", 0.1665, 0.6665, 0.14], ["Rh", "8h", 0.365, 0.865, 0], ["Pd", "4a", 0, 0, 0.25]], "relaxed_in": "r²SCAN", "starting_structure": "a calculated one from the Alexandria database"}, "values": {"plasma_frequency_eV": 2.12, "rms_fermi_velocity_1e5_m_per_s": 2.18, "resistivity_times_mean_free_path_1e-16_ohm_m2": 26.0, "lowest_plasma_frequency_eV": 1.92, "highest_plasma_frequency_eV": 2.22, "resistivity_times_mean_free_path_along_best_axis_1e-16_ohm_m2": 24.0, "resistivity_times_mean_free_path_along_worst_axis_1e-16_ohm_m2": 31.3, "spin_polarisation_of_current_percent": 12}, "ground_state": {"method": "r²SCAN", "program": "dft", "energy_above_hull_meV_per_atom": 29, "magnetic_order": "ferromagnetic", "kind_of_order_is_decided_in_this_method": false}, "notes_on_the_results": {"notes": ["The plasma frequency is 2.22 eV in the ab plane and 1.92 along c, with a root mean square of 2.12.", "The resistivity times λ is 24.0 × 10⁻¹⁶ Ω m² in the ab plane and 31.3 along c, with a harmonic mean of 26.0.", "The mean plasma frequency is 1.59 eV for the majority spin and 1.41 eV for the minority spin, which add in squares. In these sums the two spins have 0.40 and 0.47 states per eV and atom, with root-mean-square velocities of 2.41 and 1.97 × 10⁵ m/s. With one relaxation time, the current's spin polarisation is 12%, in favour of the majority spin.", "The remaining notes are on the crystal's structure and ground state.", "The magnetic order is undecided, since the lowest states are too close to rank with confidence. DFT often gives a metal weak moments that the real one lacks, so this one's may not be real."]}, "run_times": {"this_property": ["r²SCAN single point with band energies, 18 runs (16 atoms, 245 k-points, spin-polarised): from 41 s (bands at 27 k-points) to 2.4 min (bands at 320 k-points) on 16 vCPUs, summing to 28 min.", "BoltzTraP2, band interpolation and Boltzmann transport, 6 runs (16 atoms, 19 bands): from 3 s (27 irreducible k-points) to 58 s (2,555 irreducible k-points) on 4 vCPUs (Intel Xeon), summing to 85 s.", "Together these used 7.7 vCPU-hours."]}}